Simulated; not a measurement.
{"film": "amorphous Ga–Zn oxide (Ga:Zn = 2:1)", "defect": "an oxygen vacancy", "method": "Plane-wave PAW DFT in VASP 6.6.1, with the potentials In_d, Ga_d_GW, Zn, O and H, at 450 eV, in a periodic amorphous cell of about 72 metal atoms, made self-consistent at the one k-point (¼, ¼, ¼). Each run begins with a rough one in PBEsol, which in a charged cell gives a BRMIX warning, as it starts from neutral atoms. Every run is a single point at a structure that r²SCAN relaxed in our DFT code, in a cell that a learned potential had quenched. A defect's structure is a minimum from a search about one site. It needn't be the lowest there, nor its charge the stable one. The cell has one defect for about 100 O, and a uniform background cancels any charge. Its O are matched to the perfect film's by the least movement, which also names any vacant site, and a distance from the defect is from the nearest of that site and its H. The O K edge is the absorption of X-rays by one O's 1s electron, in the dipole approximation, as the mean of three polarisations. The cell is made self-consistent, without spin, with a whole 1s electron or half of one taken from that O and from the cell, in the meta-GGA r²SCAN or LAK. With that density held, the empty levels are found at four special k-points. A line's energy is its level, plus the cost in total energy of the whole hole in the same functional, plus one constant for each method, which puts crystalline ZnO's highest peak at 537.6 eV, the median of seven published spectra, which span 1.1 eV. Lines are Gaussians, 1 eV wide at half height, and there are no vibrations or excitations of a second electron. Everything is for 528 to 548 eV. The edge is where the cross-section first reaches 0.25 Mb, the mean energy is weighted by it, and a peak is a maximum that stands out by 3% of the highest. An initial-state shift is the depth of r²SCAN's 1s level with no hole, less the mean in the perfect cell. For that, the levels of the half of the atoms that lie furthest from the defect are aligned with the perfect cell's. The O is the hydroxyl's, or at a vacancy the one within 4 Å whose level the vacancy changes most, up or down. It's compared with the O at the same site of the perfect film. A film's spectrum would be the mean over all its O. In, Ga and Zn count as bonded to O within 2.65, 2.35 and 2.5 Å, and to H within 2.45, 2.2 and 2.25, and H to O within 1.3.", "film's_making": "The film is modelled by 8 cubic, periodic and stoichiometric cells of 168 atoms, with no surface and no hydrogen of their own. A learned potential cooled each from a melt, at 10 K/ps from 1,900 to 700 K, at no pressure. r²SCAN relaxed the cells to zero pressure, though a cube keeps a shear stress of about 1 GPa, and aged them: it put a vacancy (neutral, and +2) or a proton at each O, or a hydride beside each metal atom, relaxed, undid that and relaxed again, and kept any form that was over 0.04 eV lower with no O–O or metal–metal bond. A wider search can still find lower ones. A sputtered or ALD film isn't made so, and its structure may differ.", "known_errors": "At three sites in r²SCAN with a whole hole, a 3×3×3 mesh in place of the four k-points changed the cross-section by 1% on average, and moved the edge and peaks by at most 0.1 eV, though a faint peak can come or go. No larger cell was tried, and no second code has repeated a spectrum.", "lab_check": "Six measured peaks of crystalline β-Ga₂O₃, In₂O₃ and Mg(OH)₂ were compared with our nearest ones. On the scale that we had fixed beforehand, from the highest peaks of ZnO and MgO, r²SCAN's with a whole hole were 1.0 eV off on average, or 30% of the peaks' spacing, which misses our bar of 15%. That matched different peaks of MgO, so after seeing the spectra we set the scale here on ZnO alone. On it the miss is 0.5 eV (15%) with a whole hole in either functional, which is no fresh test. Half a hole does as well on the oxides, but gives no separate first peak in the hydroxide. The heights weren't checked, and we found no measured spectrum of a film like these or of a defect.", "series": "O K edges: oxygen vacancies in amorphous Ga–Zn oxide (Ga:Zn = 2:1)", "cell": {"name": "cell 4, site 160", "atoms_with_no_defect": "Ga48 Zn24 O96", "side_Å": 12.8, "film's_density_g/cm³": 5.08}, "charge": "0", "metals_about_the_vacant_site_in_the_perfect_film": "Ga2Zn", "atoms_within_4_Å_of_the_defect_or_described_below,_by_their_numbers_in_this_cell,_xyz_in_Å": "the vacant site: 0.00 0.00 0.00; Ga 5: 0.32 0.91 -0.77; Ga 38: 0.87 -0.62 1.05; O 149: -0.80 1.03 -2.17; O 157: 0.28 -2.38 1.00; O 142: -0.13 2.61 0.16; Zn 52: -2.63 -0.46 0.30; O 158: 2.09 1.12 -1.61; O 110: 2.75 -0.69 0.77; O 101: -1.97 -0.78 2.05; O 97: 0.64 -0.35 2.91; O 122: -2.81 1.30 -0.38; O 79: -2.50 -2.10 -0.64; Ga 23: -1.99 2.83 0.26; O 90: -0.26 -1.75 -3.02; Zn 53: -1.46 -2.67 1.84; Ga 33: -1.42 -2.66 -2.01; Ga 15: 1.18 3.18 1.39; Ga 28: 0.89 -3.65 -0.10; Zn 64: 3.44 -1.55 -0.86; Ga 29: -0.12 1.08 -3.82; O 115: 2.86 2.59 0.95", "about_this_form": ["The film doesn't go back once this defect is undone, so its changes include a lasting rearrangement."], "O": "atom 79", "is": "the most changed O within 4 Å", "neighbours_(and_how_many_O_each_metal_has)": "Ga at 1.83 Å (4 O), Zn at 1.89 Å (3 O), Zn at 2.06 Å (4 O)", "from_the_defect_Å": 3.32, "in_the_perfect_film": "Ga at 1.81 Å (4 O), Zn at 1.93 Å (4 O), Zn at 2.01 Å (4 O)", "moved_from_there_Å": 0.14, "initial-state_shift_in_r²SCAN_eV": -0.42, "of_which_the_change_from_the_perfect_film_eV": 0.36, "absorption_in_the_perfect_film": {"cross-section_in_Mb_at_every_0.5_eV_from_528_eV": {"r²SCAN, whole hole": "0.00 0.00 0.00 0.00 0.00 0.01 0.03 0.09 0.21 0.42 0.72 0.93 0.94 0.91 0.92 0.91 0.82 0.74 0.78 0.90 0.89 0.71 0.58 0.54 0.50 0.48 0.47 0.46 0.44 0.41 0.42 0.39 0.34 0.32 0.30 0.31 0.33 0.33 0.34 0.36 0.38", "r²SCAN, half a hole": "0.00 0.00 0.00 0.00 0.01 0.02 0.05 0.11 0.20 0.36 0.58 0.72 0.76 0.83 0.97 1.03 0.93 0.88 1.01 1.13 1.06 0.91 0.80 0.73 0.67 0.64 0.62 0.60 0.57 0.56 0.52 0.46 0.41 0.38 0.37 0.38 0.37 0.37 0.40 0.41 0.40", "LAK, whole hole": "0.00 0.00 0.00 0.00 0.00 0.01 0.04 0.11 0.25 0.48 0.78 0.93 0.92 0.88 0.88 0.87 0.78 0.71 0.75 0.88 0.86 0.67 0.55 0.51 0.48 0.46 0.45 0.45 0.43 0.40 0.40 0.38 0.34 0.31 0.29 0.30 0.32 0.32 0.33 0.36 0.36"}, "peaks_in_eV_(and_Mb)": {"r²SCAN, whole hole": "533.7 (0.95), 537.7 (0.93)", "r²SCAN, half a hole": "535.4 (1.03), 537.5 (1.13)", "LAK, whole hole": "533.6 (0.94), 537.7 (0.91)"}, "edge_eV": {"r²SCAN, whole hole": 532.11, "r²SCAN, half a hole": 532.19, "LAK, whole hole": 532.01}, "mean_energy_eV": {"r²SCAN, whole hole": 538.5, "r²SCAN, half a hole": 538.88, "LAK, whole hole": 538.42}}, "absorption_with_the_defect": {"cross-section_in_Mb_at_every_0.5_eV_from_528_eV": {"r²SCAN, whole hole": "0.00 0.00 0.00 0.00 0.00 0.00 0.01 0.06 0.20 0.46 0.85 1.12 1.00 0.85 0.85 0.81 0.74 0.70 0.73 0.85 0.91 0.75 0.57 0.54 0.51 0.44 0.41 0.38 0.37 0.40 0.41 0.39 0.39 0.38 0.35 0.35 0.34 0.35 0.36 0.38 0.40", "r²SCAN, half a hole": "0.00 0.00 0.00 0.00 0.00 0.01 0.04 0.10 0.21 0.41 0.72 0.88 0.83 0.87 0.93 0.92 0.89 0.86 0.90 1.07 1.13 0.93 0.80 0.75 0.64 0.58 0.52 0.48 0.50 0.51 0.48 0.47 0.47 0.44 0.42 0.39 0.39 0.40 0.41 0.42 0.42", "LAK, whole hole": "0.00 0.00 0.00 0.00 0.00 0.00 0.02 0.09 0.25 0.53 0.91 1.08 0.93 0.82 0.82 0.78 0.72 0.68 0.72 0.83 0.88 0.71 0.54 0.51 0.47 0.41 0.38 0.36 0.37 0.40 0.41 0.39 0.38 0.36 0.34 0.35 0.34 0.34 0.35 0.38 0.40"}, "peaks_in_eV_(and_Mb)": {"r²SCAN, whole hole": "533.6 (1.12), 537.9 (0.92), 542.9 (0.41)", "r²SCAN, half a hole": "533.5 (0.88), 535.1 (0.93), 537.8 (1.15), 542.4 (0.51)", "LAK, whole hole": "533.4 (1.08), 537.9 (0.89), 542.8 (0.41)"}, "edge_eV": {"r²SCAN, whole hole": 532.12, "r²SCAN, half a hole": 532.14, "LAK, whole hole": 532.0}, "mean_energy_eV": {"r²SCAN, whole hole": 538.53, "r²SCAN, half a hole": 538.85, "LAK, whole hole": 538.47}}, "change_from_the_perfect_film_eV": {"edge": {"r²SCAN, whole hole": 0.01, "r²SCAN, half a hole": -0.05, "LAK, whole hole": -0.01}, "mean energy": {"r²SCAN, whole hole": 0.03, "r²SCAN, half a hole": -0.03, "LAK, whole hole": 0.05}}, "run_times": ["r²SCAN ground state, with core levels and field gradients, in VASP, 2 runs (167 to 168 atoms): 528 to 762 s each on 16 vCPUs (AMD EPYC).", "r²SCAN single point with a core hole, and its absorption at that density, in VASP, 2 runs (167 to 168 atoms): 1,610 to 2,372 s each on 16 vCPUs (Intel Xeon).", "r²SCAN single point with half a core hole, and its absorption at that density, in VASP, 2 runs (167 to 168 atoms): 2,071 to 2,834 s each on 16 vCPUs (AMD EPYC).", "LAK single point with a core hole, and its absorption at that density, in VASP, 2 runs (167 to 168 atoms): 1,914 to 5,605 s each on 16 vCPUs (AMD EPYC, Intel Xeon).", "LAK ground state, with core levels and field gradients, in VASP, 2 runs (167 to 168 atoms): 578 to 626 s each on 16 vCPUs (AMD EPYC)."]}